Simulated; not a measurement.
{"material": "ZrC on Ge(111)", "family": "metallic compounds on silicon and germanium", "design": {"semiconductor": "Ge", "face": "(111)", "contact": "ZrC"}, "name": "ZrC on Ge(111)", "semiconductor": "Ge", "semiconductor_face": "(111)", "contact": "ZrC", "contact_structure": "rock salt", "contact_space_group": "Fm-3m", "spin": "none, so any magnetic order is left out", "terminating_element": null, "segregated_element": null, "method": "Periodic cells of alternating semiconductor and contact, each with two interfaces and its own orientation of the contact, which takes the strain. The learned potential PET-MAD chose each cell's endings and arrangement. Our DFT code then relaxed all but the semiconductor's middle in r²SCAN (PAW, 480 eV). A barrier joins r²SCAN's Fermi level to the bulk's HSE06 band edges through the electrostatic potential in that middle, with spin–orbit coupling in the valence edge. It and the interface energy are means of the cell's two interfaces. The interface energy is against the bulk semiconductor and the strained contact, whose strain energy is the learned potential's, at the chemical potentials given, which are in the middle of any range that is left free, and against the pure element for any added atoms. That with no reservoir has each cell at the potentials that favour it least, of those that the two crystals allow. A relaxation has settled once its forces are under 0.12 eV/Å and the next step promises under 0.03 eV, or once they are under 0.35 eV/Å and two steps have gained under 0.03 eV.", "check_against_measurements": {"summary": "This method failed its comparison with measurements on such contacts. Against published barriers of 12 compound contacts on Si and Ge, half of them sputtered nitrides and most with one reading, it was 0.30 eV off (root mean square). The difference between two contacts was 0.36 eV off, which is worse than the 0.26 eV of predicting none, and had the right sign in only 7 of 18 pairs that differ by 0.2 eV or more. Three of the nitrides, including the worst miss, had an amorphous layer at the interface, which the calculation lacks, but it fails without them too. SiGe and interface energies are unchecked. So these values are this method's, and aren't known to be a real contact's.", "properties": {}}, "known_limit": "In the comparison with measurements, six of the seven contacts on Ge whose electron barriers were calculated under 0.35 eV measure 0.49 to 0.60 eV. So a low calculated electron barrier on Ge, or a high one for holes, is probably not a real contact's.", "notes": ["every interface is clean and at 0 K; the search lets the outer 3 to 4 Å of each crystal mix, which for a reactive metal can take up most or all of the contact, as that may be only 11 Å thick", "the search is short and can miss the lowest arrangement, and the barriers have no image lowering or band bending", "the k-mesh is shifted to leave out the zone's centre, so states at a band's very edge aren't sampled; a negative barrier means that the Fermi level lies in the band, and its size is rough", "VASP supplied the band edges' small steps from the k-mesh to the true extrema, and the spin–orbit shift"], "caution": "Some of these results are doubtful; see the notes after them.", "electron_barrier_eV": 0.42, "hole_barrier_eV": 0.23, "hse06_band_gap_eV": 0.65, "interface_energy_J_per_m2": 0.58, "interface_energy_with_no_reservoir_J_per_m2": 1.62, "values_are": "means over the cells", "cells_without_a_result": 0, "barrier_standard_error_eV": 0.17, "barrier_standard_error_is": "from these cells' scatter", "chemical_potentials_against_the_elements_eV": {"Ge": 0.0, "Zr": -1.07, "C": -1.07}, "cells": [{"contact_face": "(111)", "contact_strains_percent": [4.3, 4.3], "area_angstrom2": 41.8, "formula": "C20Ge44Zr26", "electron_barrier_eV": 0.25, "hole_barrier_eV": 0.4, "interface_energy_J_per_m2": 0.36, "rough_electron_barriers_at_the_semiconductors_upper_and_lower_faces_from_the_field_in_its_middle_eV": [0.36, 0.14], "depth_of_the_deepest_atom_whose_bonding_differs_from_the_bulks_angstrom": 4.1, "k_mesh": [4, 4, 1], "largest_force_eV_per_angstrom": 0.093, "relaxation_settled": true, "thickest_mixed_layer_angstrom": 0.8, "contact_atoms": 46, "contact_atoms_over_3.6_angstrom_from_the_semiconductors": 32, "structure_from_the_learned_potential": {"lattice_angstrom": [[0.0, 6.951, 0.0], [-6.02, -3.476, 0.0], [2.542, 5.097, 39.887]], "species": ["Zr", "Zr", "Zr", "Zr", "C", "C", "C", "C", "Zr", "Zr", "Zr", "Zr", "Ge", "Ge", "Ge", "Ge", "Zr", "Ge", "Ge", "Ge", "Ge", "Ge", "Ge", "Ge", "Ge", "Ge", "Ge", "Ge", "Ge", "Ge", "Ge", "Ge", "Ge", "Ge", "Ge", "Ge", "Ge", "Ge", "Ge", "Ge", "Ge", "Ge", "Ge", "Ge", "Ge", "Ge", "Ge", "Ge", "Ge", "Ge", "Ge", "Ge", "Ge", "Zr", "Ge", "Ge", "Ge", "Ge", "Zr", "Zr", "Zr", "Zr", "C", "C", "C", "C", "Zr", "Zr", "Zr", "Zr", "C", "C", "C", "C", "Zr", "Zr", "Zr", "Zr", "C", "C", "C", "C", "Zr", "Zr", "Zr", "Zr", "C", "C", "C", "C"], "cartesian_positions_angstrom": [[-0.524, 5.38, -15.98], [-0.516, 1.869, -15.981], [-3.546, 3.631, -15.973], [-3.524, 0.14, -15.963], [-5.525, 0.17, -14.547], [-2.54, 5.374, -14.552], [-5.537, 3.616, -14.526], [-2.543, 1.865, -14.505], [-1.509, 3.623, -13.459], [-4.55, 1.865, -13.397], [-4.564, -1.572, -13.346], [-1.519, 0.148, -13.329], [-0.783, 1.968, -11.339], [-3.506, 0.286, -11.219], [-2.749, 4.8, -11.204], [-5.254, 3.516, -11.113], [-0.14, 4.433, -10.52], [-2.053, 3.476, -8.742], [-3.953, -0.029, -8.715], [-5.981, -3.434, -8.68], [-2.003, 1.182, -7.824], [-3.979, 4.632, -7.775], [-5.992, 1.18, -7.76], [-2.007, 1.158, -5.325], [-4.013, -2.317, -5.325], [0.0, 4.634, -5.325], [0.0, 2.317, -4.506], [-2.007, 5.793, -4.506], [-4.013, 2.317, -4.506], [0.0, 2.317, -2.048], [-2.007, -1.158, -2.048], [-4.013, 2.317, -2.048], [-4.013, 0.0, -1.229], [0.0, 6.951, -1.229], [-2.007, 3.476, -1.229], [-4.013, 0.0, 1.229], [0.0, 0.0, 1.229], [-2.007, 3.476, 1.229], [-2.007, 1.158, 2.048], [-4.013, 4.634, 2.048], [0.0, 4.634, 2.048], [-2.007, 1.158, 4.506], [-4.013, -2.317, 4.506], [0.0, 4.634, 4.506], [0.0, 2.317, 5.325], [-2.007, 5.793, 5.325], [-4.013, 2.317, 5.325], [-6.012, -1.004, 7.75], [-2.014, -1.049, 7.81], [-4.023, 2.419, 7.825], [-1.981, 3.561, 8.651], [-0.029, 0.222, 8.606], [-4.035, 0.088, 8.704], [-5.997, 1.932, 10.546], [-1.76, 3.278, 11.114], [-1.62, 0.507, 11.24], [-4.096, -0.113, 11.213], [-4.202, 3.726, 11.368], [-2.988, 5.246, 13.361], [-3.027, 1.778, 13.367], [-5.996, 0.053, 13.405], [-6.005, 3.494, 13.49], [-4.993, -1.679, 14.527], [-1.988, 3.506, 14.538], [-5.02, 1.741, 14.562], [-2.014, 0.036, 14.587], [-3.993, 0.03, 15.985], [-1.006, 1.78, 15.994], [-1.007, 5.236, 16.006], [-3.983, 3.511, 16.005], [-2.998, 1.778, 17.271], [-6.014, 0.031, 17.275], [-3.002, 5.237, 17.274], [-6.004, 3.508, 17.265], [-5.007, -1.706, 18.626], [-1.994, 0.034, 18.632], [-5.006, 1.772, 18.63], [-1.995, 3.508, 18.637], [-4.002, 0.032, 19.952], [-0.991, 1.769, 19.954], [-4.002, 3.507, 19.954], [-0.992, 5.246, 19.956], [-6.009, 3.51, 21.283], [-2.999, 5.248, 21.281], [-6.008, 0.031, 21.277], [-2.997, 1.77, 21.272], [-5.004, -1.71, 22.641], [-1.995, 0.036, 22.632], [-5.0, 1.775, 22.635], [-1.999, 3.503, 22.637]]}, "structure_relaxed_in_r2scan": {"lattice_angstrom": [[0.0, 6.951, 0.0], [-6.02, -3.476, 0.0], [2.564, 5.119, 39.813]], "species": ["Zr", "Zr", "Zr", "Zr", "C", "C", "C", "C", "Zr", "Zr", "Zr", "Zr", "Ge", "Ge", "Ge", "Ge", "Zr", "Ge", "Ge", "Ge", "Ge", "Ge", "Ge", "Ge", "Ge", "Ge", "Ge", "Ge", "Ge", "Ge", "Ge", "Ge", "Ge", "Ge", "Ge", "Ge", "Ge", "Ge", "Ge", "Ge", "Ge", "Ge", "Ge", "Ge", "Ge", "Ge", "Ge", "Ge", "Ge", "Ge", "Ge", "Ge", "Ge", "Zr", "Ge", "Ge", "Ge", "Ge", "Zr", "Zr", "Zr", "Zr", "C", "C", "C", "C", "Zr", "Zr", "Zr", "Zr", "C", "C", "C", "C", "Zr", "Zr", "Zr", "Zr", "C", "C", "C", "C", "Zr", "Zr", "Zr", "Zr", "C", "C", "C", "C"], "cartesian_positions_angstrom": [[-0.539, 5.384, -15.948], [-0.52, 1.87, -15.946], [-3.57, 3.641, -15.934], [-3.538, 0.144, -15.927], [-5.547, 0.165, -14.51], [-2.585, 5.356, -14.506], [-5.56, 3.615, -14.496], [-2.562, 1.877, -14.456], [-1.52, 3.635, -13.422], [-4.582, 1.866, -13.343], [-4.567, -1.555, -13.298], [-1.539, 0.164, -13.272], [-0.794, 1.992, -11.292], [-3.542, 0.276, -11.213], [-2.72, 4.843, -11.188], [-5.25, 3.58, -11.096], [-0.123, 4.471, -10.541], [-2.054, 3.466, -8.744], [-3.958, -0.01, -8.706], [-5.985, -3.453, -8.659], [-1.99, 1.185, -7.813], [-3.972, 4.622, -7.786], [-6.02, 1.143, -7.77], [-2.007, 1.158, -5.325], [-4.013, -2.317, -5.325], [0.0, 4.634, -5.325], [0.0, 2.317, -4.506], [-2.007, 5.793, -4.506], [-4.013, 2.317, -4.506], [0.0, 2.317, -2.048], [-2.007, -1.158, -2.048], [-4.013, 2.317, -2.048], [-4.013, 0.0, -1.229], [0.0, 6.951, -1.229], [-2.007, 3.476, -1.229], [-4.013, 0.0, 1.229], [0.0, 0.0, 1.229], [-2.007, 3.476, 1.229], [-2.007, 1.158, 2.048], [-4.013, 4.634, 2.048], [0.0, 4.634, 2.048], [-2.007, 1.158, 4.506], [-4.013, -2.317, 4.506], [0.0, 4.634, 4.506], [0.0, 2.317, 5.325], [-2.007, 5.793, 5.325], [-4.013, 2.317, 5.325], [-5.992, -1.033, 7.76], [-1.968, -1.057, 7.814], [-4.022, 2.409, 7.814], [-1.966, 3.529, 8.644], [0.025, 0.193, 8.639], [-3.992, 0.059, 8.711], [-6.051, 1.908, 10.634], [-1.788, 3.182, 11.128], [-1.643, 0.49, 11.231], [-4.116, -0.089, 11.232], [-4.214, 3.69, 11.359], [-3.014, 5.249, 13.328], [-3.06, 1.775, 13.361], [-6.024, 0.092, 13.386], [-6.015, 3.483, 13.484], [-5.008, -1.671, 14.506], [-1.996, 3.517, 14.54], [-5.023, 1.769, 14.584], [-2.023, 0.076, 14.573], [-4.004, 0.032, 15.98], [-1.028, 1.786, 15.989], [-1.018, 5.242, 16.011], [-3.989, 3.505, 16.006], [-2.999, 1.792, 17.256], [-6.017, 0.059, 17.257], [-3.012, 5.257, 17.259], [-6.009, 3.524, 17.258], [-5.01, -1.701, 18.617], [-1.999, 0.041, 18.624], [-5.013, 1.774, 18.618], [-1.997, 3.512, 18.628], [-4.006, 0.046, 19.935], [-1.002, 1.786, 19.937], [-4.008, 3.524, 19.938], [-0.995, 5.258, 19.941], [-6.002, 3.524, 21.259], [-2.996, 5.265, 21.258], [-6.004, 0.048, 21.252], [-2.992, 1.785, 21.248], [-5.004, -1.698, 22.618], [-2.006, 0.04, 22.618], [-5.009, 1.789, 22.614], [-2.001, 3.518, 22.62]]}}, {"contact_face": "(100)", "contact_strains_percent": [4.3, 0.4], "area_angstrom2": 69.7, "formula": "C30Ge75Zr37", "electron_barrier_eV": 0.59, "hole_barrier_eV": 0.07, "interface_energy_J_per_m2": 0.8, "rough_electron_barriers_at_the_semiconductors_upper_and_lower_faces_from_the_field_in_its_middle_eV": [0.64, 0.53], "k_mesh": [4, 4, 1], "largest_force_eV_per_angstrom": 0.1, "relaxation_settled": true, "thickest_mixed_layer_angstrom": 1.6, "contact_atoms": 67, "contact_atoms_over_3.6_angstrom_from_the_semiconductors": 42, "structure_from_the_learned_potential": {"lattice_angstrom": [[0.0, 6.951, 0.0], [-10.033, -3.476, 0.0], [-1.521, 0.589, 37.662]], "species": ["Zr", "C", "Zr", "C", "Zr", "Zr", "Zr", "Zr", "C", "C", "C", "C", "Zr", "Zr", "Zr", "Zr", "C", "Zr", "Zr", "C", "C", "C", "Ge", "Ge", "Ge", "Ge", "Ge", "Zr", "Ge", "Ge", "Ge", "Ge", "Ge", "Ge", "Ge", "Ge", "Ge", "Ge", "Ge", "Ge", "Ge", "Ge", "Ge", "Ge", "Ge", "Ge", "Ge", "Ge", "Ge", "Ge", "Ge", "Ge", "Ge", "Ge", "Ge", "Ge", "Ge", "Ge", "Ge", "Ge", "Ge", "Ge", "Ge", "Ge", "Ge", "Ge", "Ge", "Ge", "Ge", "Ge", "Ge", "Ge", "Ge", "Ge", "Ge", "Ge", "Ge", "Ge", "Ge", "Ge", "Ge", "Ge", "Ge", "Ge", "Ge", "Ge", "Ge", "Ge", "Ge", "Ge", "Ge", "Ge", "Ge", "Ge", "Ge", "Ge", "Ge", "Ge", "Zr", "Zr", "Zr", "Zr", "Zr", "Zr", "C", "C", "C", "C", "C", "C", "C", "C", "Zr", "Zr", "Zr", "Zr", "Zr", "Zr", "Zr", "Zr", "Zr", "Zr", "Zr", "Zr", "C", "C", "C", "C", "C", "C", "Zr", "Zr", "Zr", "Zr", "Zr", "Zr", "C", "C", "C", "C", "C", "C"], "cartesian_positions_angstrom": [[-3.84, 1.181, -16.486], [-8.836, 2.911, -16.4], [-0.452, 4.648, -16.457], [-2.17, -0.557, -16.411], [-7.164, 1.187, -16.448], [-7.197, -2.302, -16.433], [-3.816, 4.636, -16.445], [-0.516, 1.184, -16.434], [-8.845, -0.563, -16.361], [-2.174, 2.904, -16.351], [-5.501, -0.548, -16.327], [-5.489, 2.901, -16.32], [-2.085, -0.658, -14.239], [-8.934, 3.019, -14.178], [-8.967, -0.665, -14.145], [-5.504, -0.727, -14.128], [-0.472, 4.637, -14.136], [-2.064, 3.033, -14.117], [-5.471, 3.084, -14.1], [-7.176, -2.301, -14.075], [-3.806, 4.665, -14.031], [-0.512, 1.165, -14.041], [-7.218, 1.18, -13.393], [-3.705, 1.175, -13.114], [-0.652, 5.04, -12.148], [-7.541, -2.297, -12.088], [-3.755, 4.585, -11.988], [-0.58, 0.859, -11.771], [-5.589, 0.897, -11.462], [-8.35, 2.189, -11.258], [-3.076, -0.153, -10.954], [-1.842, 3.156, -10.992], [-8.978, -0.453, -10.976], [-5.726, 3.367, -10.946], [-10.025, 3.493, -8.933], [-8.096, -0.07, -8.637], [-3.935, 0.018, -8.588], [-1.987, 3.476, -8.546], [-6.008, 3.506, -8.513], [-6.029, 1.125, -7.841], [-10.028, 1.242, -7.813], [-8.105, -2.366, -7.793], [-1.908, 1.142, -7.759], [-3.985, 4.659, -7.758], [-8.027, -2.317, -5.325], [-4.013, 4.634, -5.325], [-6.02, 1.158, -5.325], [0.0, 4.634, -5.325], [-2.007, 1.158, -5.325], [-6.02, -1.158, -4.506], [-2.007, 5.793, -4.506], [-4.013, 2.317, -4.506], [-8.027, 2.317, -4.506], [0.0, 2.317, -4.506], [-6.02, -1.158, -2.048], [-2.007, 5.793, -2.048], [-4.013, 2.317, -2.048], [-8.027, 2.317, -2.048], [0.0, 2.317, -2.048], [-4.013, 0.0, -1.229], [0.0, 6.951, -1.229], [-2.007, 3.476, -1.229], [-6.02, 3.476, -1.229], [-8.027, 0.0, -1.229], [-4.013, 0.0, 1.229], [0.0, 6.951, 1.229], [-2.007, 3.476, 1.229], [-6.02, 3.476, 1.229], [-8.027, 0.0, 1.229], [-2.007, 1.158, 2.048], [-8.027, -2.317, 2.048], [0.0, 4.634, 2.048], [-4.013, 4.634, 2.048], [-6.02, 1.158, 2.048], [-2.007, 1.158, 4.506], [-8.027, -2.317, 4.506], [0.0, 4.634, 4.506], [-4.013, 4.634, 4.506], [-6.02, 1.158, 4.506], [0.0, 2.317, 5.325], [-6.02, -1.158, 5.325], [-8.027, 2.317, 5.325], [-2.007, 5.793, 5.325], [-4.013, 2.317, 5.325], [-2.011, 5.67, 7.746], [-8.023, 2.313, 7.796], [-6.035, -1.163, 7.797], [-0.069, 2.373, 7.818], [-3.958, 2.372, 7.817], [-0.054, 0.0, 8.479], [-3.971, -0.0, 8.478], [-6.041, 3.474, 8.706], [-8.02, -0.001, 8.706], [-2.015, 3.468, 8.948], [-3.475, 0.027, 10.864], [-0.547, 0.028, 10.866], [-7.093, 3.508, 11.01], [-6.962, 0.032, 11.013], [-8.87, -1.587, 11.981], [-8.874, 1.656, 11.992], [-5.187, 1.887, 11.984], [-5.184, 5.132, 11.992], [-2.013, 4.991, 12.014], [-2.013, 2.024, 11.999], [-3.676, 3.507, 12.037], [-0.348, 3.507, 12.037], [-5.365, 1.752, 14.189], [-8.692, -1.726, 14.186], [-8.693, 1.785, 14.193], [-5.364, -1.691, 14.191], [-2.012, 1.734, 14.238], [-2.012, 5.275, 14.244], [-7.007, 0.033, 14.328], [-7.048, 3.507, 14.328], [-0.337, 3.504, 14.364], [-3.663, 0.032, 14.369], [-0.361, 0.032, 14.371], [-3.686, 3.504, 14.365], [-8.695, 1.766, 16.611], [-2.008, 5.235, 16.617], [-5.359, -1.71, 16.606], [-8.696, -1.703, 16.604], [-2.011, 1.778, 16.62], [-5.359, 1.772, 16.608], [-7.031, 3.502, 16.564], [-0.332, 0.027, 16.57], [-3.689, 0.03, 16.568], [-7.024, 0.03, 16.563], [-0.33, 3.505, 16.624], [-3.692, 3.501, 16.626], [-0.338, 0.038, 18.922], [-3.674, 0.024, 18.913], [-7.029, 0.019, 18.932], [-0.336, 3.499, 18.937], [-3.675, 3.51, 18.936], [-7.03, 3.515, 18.928], [-8.689, -1.711, 18.934], [-2.01, 1.763, 18.931], [-5.364, 1.764, 18.962], [-8.686, 1.767, 18.963], [-2.008, 5.242, 18.927], [-5.362, -1.712, 18.937]]}, "structure_relaxed_in_r2scan": {"lattice_angstrom": [[0.0, 6.951, 0.0], [-10.033, -3.476, 0.0], [-1.521, 0.597, 37.629]], "species": ["Zr", "C", "Zr", "C", "Zr", "Zr", "Zr", "Zr", "C", "C", "C", "C", "Zr", "Zr", "Zr", "Zr", "C", "Zr", "Zr", "C", "C", "C", "Ge", "Ge", "Ge", "Ge", "Ge", "Zr", "Ge", "Ge", "Ge", "Ge", "Ge", "Ge", "Ge", "Ge", "Ge", "Ge", "Ge", "Ge", "Ge", "Ge", "Ge", "Ge", "Ge", "Ge", "Ge", "Ge", "Ge", "Ge", "Ge", "Ge", "Ge", "Ge", "Ge", "Ge", "Ge", "Ge", "Ge", "Ge", "Ge", "Ge", "Ge", "Ge", "Ge", "Ge", "Ge", "Ge", "Ge", "Ge", "Ge", "Ge", "Ge", "Ge", "Ge", "Ge", "Ge", "Ge", "Ge", "Ge", "Ge", "Ge", "Ge", "Ge", "Ge", "Ge", "Ge", "Ge", "Ge", "Ge", "Ge", "Ge", "Ge", "Ge", "Ge", "Ge", "Ge", "Ge", "Zr", "Zr", "Zr", "Zr", "Zr", "Zr", "C", "C", "C", "C", "C", "C", "C", "C", "Zr", "Zr", "Zr", "Zr", "Zr", "Zr", "Zr", "Zr", "Zr", "Zr", "Zr", "Zr", "C", "C", "C", "C", "C", "C", "Zr", "Zr", "Zr", "Zr", "Zr", "Zr", "C", "C", "C", "C", "C", "C"], "cartesian_positions_angstrom": [[-3.851, 1.167, -16.458], [-8.85, 2.898, -16.366], [-0.457, 4.646, -16.421], [-2.167, -0.571, -16.358], [-7.172, 1.168, -16.433], [-7.211, -2.318, -16.406], [-3.824, 4.619, -16.411], [-0.53, 1.167, -16.416], [-8.863, -0.572, -16.332], [-2.186, 2.891, -16.332], [-5.508, -0.562, -16.293], [-5.508, 2.889, -16.306], [-2.093, -0.67, -14.186], [-8.938, 3.006, -14.14], [-8.977, -0.672, -14.116], [-5.51, -0.735, -14.108], [-0.509, 4.614, -14.071], [-2.093, 3.015, -14.106], [-5.5, 3.062, -14.081], [-7.161, -2.318, -14.064], [-3.825, 4.644, -14.012], [-0.492, 1.139, -13.989], [-7.256, 1.156, -13.291], [-3.709, 1.171, -13.064], [-0.55, 4.911, -12.05], [-7.544, -2.266, -12.079], [-3.794, 4.566, -11.964], [-0.615, 0.855, -11.731], [-5.596, 0.951, -11.41], [-8.382, 2.362, -11.136], [-3.039, -0.239, -10.968], [-1.96, 3.136, -10.996], [-9.027, -0.508, -10.923], [-5.754, 3.431, -10.922], [-10.038, 3.524, -8.888], [-8.084, -0.023, -8.636], [-3.955, 0.03, -8.593], [-2.004, 3.519, -8.546], [-6.008, 3.544, -8.492], [-6.02, 1.155, -7.843], [-10.031, 1.259, -7.813], [-8.1, -2.332, -7.788], [-1.94, 1.174, -7.772], [-3.988, 4.674, -7.751], [-8.027, -2.317, -5.325], [-4.013, 4.634, -5.325], [-6.02, 1.158, -5.325], [0.0, 4.634, -5.325], [-2.007, 1.158, -5.325], [-6.02, -1.158, -4.506], [-2.007, 5.793, -4.506], [-4.013, 2.317, -4.506], [-8.027, 2.317, -4.506], [0.0, 2.317, -4.506], [-6.02, -1.158, -2.048], [-2.007, 5.793, -2.048], [-4.013, 2.317, -2.048], [-8.027, 2.317, -2.048], [0.0, 2.317, -2.048], [-4.013, 0.0, -1.229], [0.0, 6.951, -1.229], [-2.007, 3.476, -1.229], [-6.02, 3.476, -1.229], [-8.027, 0.0, -1.229], [-4.013, 0.0, 1.229], [0.0, 6.951, 1.229], [-2.007, 3.476, 1.229], [-6.02, 3.476, 1.229], [-8.027, 0.0, 1.229], [-2.007, 1.158, 2.048], [-8.027, -2.317, 2.048], [0.0, 4.634, 2.048], [-4.013, 4.634, 2.048], [-6.02, 1.158, 2.048], [-2.007, 1.158, 4.506], [-8.027, -2.317, 4.506], [0.0, 4.634, 4.506], [-4.013, 4.634, 4.506], [-6.02, 1.158, 4.506], [0.0, 2.317, 5.325], [-6.02, -1.158, 5.325], [-8.027, 2.317, 5.325], [-2.007, 5.793, 5.325], [-4.013, 2.317, 5.325], [-2.011, 5.652, 7.746], [-8.042, 2.302, 7.784], [-6.011, -1.173, 7.786], [-0.082, 2.374, 7.821], [-3.934, 2.378, 7.824], [-0.059, -0.006, 8.44], [-3.957, -0.002, 8.441], [-6.051, 3.454, 8.645], [-8.001, -0.02, 8.645], [-2.006, 3.469, 8.986], [-3.5, 0.006, 10.857], [-0.53, 0.014, 10.851], [-7.081, 3.499, 10.984], [-6.983, 0.03, 10.985], [-8.86, -1.608, 11.987], [-8.866, 1.65, 12.002], [-5.203, 1.862, 11.994], [-5.203, 5.119, 11.997], [-2.015, 4.974, 12.003], [-2.014, 2.001, 11.998], [-3.689, 3.491, 12.064], [-0.343, 3.494, 12.066], [-5.375, 1.751, 14.205], [-8.695, -1.735, 14.197], [-8.695, 1.766, 14.208], [-5.37, -1.705, 14.199], [-2.019, 1.723, 14.232], [-2.014, 5.262, 14.24], [-6.999, 0.019, 14.353], [-7.064, 3.496, 14.357], [-0.336, 3.494, 14.355], [-3.664, 0.02, 14.377], [-0.368, 0.019, 14.384], [-3.698, 3.491, 14.354], [-8.706, 1.75, 16.633], [-2.017, 5.216, 16.632], [-5.36, -1.724, 16.628], [-8.703, -1.711, 16.627], [-2.018, 1.775, 16.637], [-5.362, 1.764, 16.628], [-7.036, 3.496, 16.569], [-0.346, 0.022, 16.568], [-3.687, 0.018, 16.57], [-7.032, 0.022, 16.571], [-0.342, 3.497, 16.619], [-3.692, 3.498, 16.617], [-0.348, 0.03, 18.924], [-3.684, 0.016, 18.912], [-7.033, 0.004, 18.918], [-0.344, 3.49, 18.931], [-3.684, 3.504, 18.932], [-7.035, 3.507, 18.922], [-8.702, -1.715, 18.934], [-2.017, 1.759, 18.933], [-5.366, 1.759, 18.968], [-8.7, 1.758, 18.965], [-2.02, 5.24, 18.938], [-5.367, -1.716, 18.938]]}}], "notes_on_the_results": {"notes": ["at electron barriers under 0.28 eV the Fermi level is inside r²SCAN's own conduction band, whose electrons may hold the barrier up", "at hole barriers under 0.02 eV the Fermi level is inside r²SCAN's own valence band, whose holes may hold the barrier up", "in 1 of its 2 cells the two crystals have mixed, so the interface isn't abrupt: the barrier there is that of the mixed layer found, and not of the contact's own crystal and face, and the interface energy includes the heat of that reaction, as far as this thin cell and short search let it go", "the search could add or remove atoms at the chemical potentials given, as if from a reservoir, and the interface energy includes what that gained; had the two crystals been their only source, with pure elements left over, the same cells would give 1.62 J/m², or less if those elements reacted in turn"]}, "run_times": ["structure search with the learned potential PET-MAD, 3 runs (90 to 142 atoms): 642 to 852 s each on 16 vCPUs (AMD EPYC).", "r²SCAN relaxation in our DFT code, 2 runs (90 to 142 atoms): 60 to 257 s each on 16 vCPUs (AMD EPYC).", "r²SCAN single point in our DFT code (90 atoms): 241 s on 16 vCPUs (AMD EPYC).", "r²SCAN single point in our DFT code (142 atoms): 379 s on 16 vCPUs (Intel Xeon)."]}